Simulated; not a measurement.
{"formula": "Ga2GeTe", "space_group": "I-42d", "property": "self-trapping of a carrier as a small polaron", "of": {"carrier": "electron"}, "method": {"name": "r²SCAN+rVV10 supercell at one k-point, searched from several distortions in PBEsol, with the carrier's self-interaction avoided by taking its energy from an orbital of the distorted, neutral cell and its forces from a run with a twentieth of it", "program": "VASP 6.6.1, with our DFT code for the permittivities", "known_error": "In 34 cases in oxides and halides, of which only three were free holes, it agreed with measurement on whether a carrier traps itself."}, "notes": ["A starting distortion around a single atom was calculated for Ga, and for no other element.", "The values leave out spin–orbit coupling.", "The remaining notes are on the crystal's structure and ground state.", "Without spin–orbit coupling, a narrow gap in r²SCAN+rVV10 of a compound of Sb, Te, Hg or Tl can be too wide as well as too narrow.", "With spin–orbit coupling a gap in r²SCAN+rVV10 is usually too narrow, so it needn't be nearer the real one than the gap without."], "values": {"trapping_energy_eV": 0.0}, "structure": {"cell": {"a": 5.934, "c": 11.879}, "sites": [["Ga", "8d", 0.2056, 0.25, 0.125], ["Ge", "4a", 0, 0, 0], ["Te", "4b", 0, 0, 0.5]], "relaxed_in": "r²SCAN+rVV10", "starting_structure": "a calculated one from the Alexandria database"}, "ground_state": {"method": "r²SCAN+rVV10", "program": "our DFT code", "energy_above_hull_meV_per_atom": 0, "magnetic_order": "none"}, "notes_on_the_results": {"notes": ["The supercell has 48 atoms, and its images lie 11.1 Å apart. In that cell, at one mean-value k-point, away from Γ, VASP relaxed two starting distortions with PBEsol, in which none bound the electron, and then the likeliest of them with r²SCAN+rVV10. In r²SCAN+rVV10, at that k-point, the undistorted cell's lowest empty orbital is 65% on Ga, 19% on Te and 15% on Ge, counting only what lies within spheres about the atoms, which would miss much of it if it is s-like.", "No self-trapped electron was found. From the likeliest starting structure it spread too far to count as localised in both functionals, even when the forces that it exerts on the atoms were artificially increased. So the trapping energy is given as 0. A large polaron, wider than the cell, isn't ruled out."]}, "run_times": {"this_property": ["Our DFT code, r²SCAN single point, 2 runs (8 atoms): 12 s (75 k-points) and 16 s (200 k-points) on 4 vCPUs (Intel Xeon).", "Our DFT code, r²SCAN single point with band energies, 2 runs (8 atoms, 147 k-points): 22 s (bands at 70 k-points) and 23 s (bands at 3 k-points) on 4 vCPUs (Intel Xeon).", "Our DFT code, r²SCAN DFPT Γ-point phonons, permittivity and Born charges with their ground state (8 atoms, 200 k-points, further k-points of its own for the field's response): 3.3 min on 4 vCPUs (AMD EPYC 9R45)."]}}